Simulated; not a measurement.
{"formula": "Pb5I2F8", "space_group": "R3m", "property": "large polarons", "method": {"name": "r²SCAN+rVV10, by Fröhlich's model and Feynman's solution of it, from the band masses, the Born charges and the vibrations at Γ, with the response to a field in r²SCAN", "program": "dft", "known_error": "In our tests on six simple semiconductors and halides, the electrons' coupling lay within 20% of the value that follows from measurements in five (listed by Devreese, arXiv:cond-mat/0004497) and was half of it in CuCl (whose measured phonon we took from memory), and holes, edges of d or f bands and compounds of Pb, Bi or Po weren't tested."}, "notes": ["Spin–orbit coupling is left out. Where an edge is made of the levels of Pb or I, other than s levels, it can change that carrier's mass severalfold, and the other values change with the mass.", "Masses are in electron masses, at the polar phonons' energy from each band edge, and α is the Fröhlich coupling. The model leaves out short-range forces, which can trap a carrier whatever its α.", "Here k is in the reciprocal vectors of the cell that is given.", "The remaining notes are on the crystal's structure and ground state.", "Without spin–orbit coupling, the gap in r²SCAN+rVV10 of a halide of Tl or Pb is typically about 10% too narrow.", "With spin–orbit coupling a gap in r²SCAN+rVV10 is usually too narrow, so it needn't be nearer the real one than the gap without."], "caution": "Some of these results are doubtful; see the notes after them.", "values": {"electron_frohlich_coupling": null, "electron_polaron_binding_meV": null, "electron_polaron_mass_m_e": null, "hole_frohlich_coupling": null, "hole_polaron_binding_meV": null, "hole_polaron_mass_m_e": null, "mean_longitudinal_polar_phonon_meV": null}, "structure": {"cell": {"a": 4.266, "c": 56.711}, "sites": [["Pb", "3a", 0, 0, 0], ["Pb", "3a", 0, 0, 0.0868], ["Pb", "3a", 0, 0, 0.2721], ["Pb", "3a", 0, 0, 0.4694], ["Pb", "3a", 0, 0, 0.5562], ["I", "3a", 0, 0, 0.7072], ["I", "3a", 0, 0, 0.8431], ["F", "3a", 0, 0, 0.1287], ["F", "3a", 0, 0, 0.2283], ["F", "3a", 0, 0, 0.3233], ["F", "3a", 0, 0, 0.4242], ["F", "3a", 0, 0, 0.5985], ["F", "3a", 0, 0, 0.7753], ["F", "3a", 0, 0, 0.9096], ["F", "3a", 0, 0, 0.9601]], "relaxed_in": "r²SCAN+rVV10", "starting_structure": "a calculated one from the Materials Project"}, "ground_state": {"method": "r²SCAN+rVV10", "program": "dft", "energy_above_hull_meV_per_atom": 48, "magnetic_order": "none"}, "notes_on_the_results": {"notes": ["A vibration at Γ is imaginary, at 32i cm⁻¹, so the crystal would distort. That vibration's kinetic energy is 57% F and 39% Pb.", "ε∞ is 4.42. What follows is for the undistorted crystal, and leaves out any vibration that stays imaginary with the long wave's own field. By the others, 1/ε∞ − 1/ε₀, as a mean over directions, is 0.230. The longitudinal polar modes that screen most lie between 14 and 41 meV. Of all this, only ε∞ counts as a value.", "Electrons, at the zone-boundary point k = (0, 0.5, 1): the conductivity mass is 1.6, and α uses ⟨√m⟩² = 3.3. Summed over the polar modes, α is 10.01, and with a mean phonon of 26 meV the length √(ħ/2mω) is 6.7 Å. The polaron is bound by 348 meV, and its mass is 2000. With the band's anisotropy, the coupling is taken to add to the polaron's mass as α = 16.53 would in a round band. By direction and band, the masses run from about 0.61 to 59 or more, so one mass stands for them only roughly. The polaron's binding and mass are unsure, since so strongly coupled a carrier may well trap itself and hop, which a large polaron's model doesn't describe. None of these numbers for the electrons counts as a value, since the crystal would distort.", "Holes, at Γ: the conductivity mass is 2.2, and α uses ⟨√m⟩² = 2.2, over 2 bands. Summed over the polar modes, α is 8.20, and with a mean phonon of 26 meV the length √(ħ/2mω) is 8.2 Å. The polaron is bound by 257 meV, and its mass is 630. With the band's anisotropy, the coupling is taken to add to the polaron's mass as α = 12.01 would in a round band. The bands' mixing, which is left out, would make the polaron heavier. By direction and band, the masses run from about 0.51 to 75 or more, so one mass stands for them only roughly. The polaron's binding and mass are unsure, since so strongly coupled a carrier may well trap itself and hop, which a large polaron's model doesn't describe. None of these numbers for the holes counts as a value, since the crystal would distort.", "The remaining notes are on the crystal's structure and ground state.", "The crystal's strongest bonds, judged by their lengths, formed layers before its relaxation, and now form a three-dimensional network."]}, "run_times": {"this_property": ["r²SCAN+rVV10 finite-difference Γ-point phonons with their ground state (15 atoms, 49 k-points): 86 s on 16 vCPUs (AMD EPYC).", "r²SCAN DFPT permittivity and Born charges with their ground state (15 atoms, 49 k-points, further k-points of its own for the field's response): 31 s on 16 vCPUs (AMD EPYC).", "r²SCAN+rVV10 single point with band energies, 2 runs (15 atoms, 49 k-points): 14 s (bands at 56 k-points) and 19 s (bands at 98 k-points) on 16 vCPUs (AMD EPYC).", "Together these used 40 vCPU-minutes."]}}